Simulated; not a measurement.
{"formula": "ZnSnSb2", "space_group": "I-42d", "property": "point defect", "of": {"defect": "Sn on Zn's site"}, "method": {"name": "HSE06 supercell at one k-point, with the atoms held where r²SCAN+rVV10 left them after a search in PBEsol, and corrected for its size", "program": "VASP 6.6.1, with our DFT code for the band gap and the permittivities, our DFT code for the step to the valence-band top, and pydefect 0.10.1 for the correction", "known_error": "This sort of defect wasn't checked systematically, but donors' levels deeper than 0.1 eV were 0.3 eV from measured ones on average, and anion vacancies' 0.5 eV. Any check of this hybrid's levels against measurement, here or in the notes, used r²SCAN's step from the supercell's highest filled level to the valence-band top. None was repeated with the hybrid's own step, which is used here. That step is calculated in our DFT code, and is taken to be the same in VASP."}, "notes": ["Charges from +2 to 0 were calculated, in a supercell of 48 atoms whose images lie 11.8 Å apart. There, at one mean-value k-point, away from Γ, VASP relaxed seven defect structures with PBEsol, and then, with r²SCAN+rVV10, the best at each charge that the defect held. A relaxation stops, often at its first step in the second functional, once it is predicted to gain under 4 meV more in the first or 8 meV in the second, and that gain is counted. One that runs out of steps may have up to 50 meV left. The size correction (after Kumagai and Oba) uses a static permittivity of 15.2 to 15.4 by axis, from our DFT code's perturbation theory with r²SCAN. That functional gives this crystal a direct gap of only 0.26 eV, so the permittivity is a rough one, from a coarse k-mesh that avoids the points of high symmetry.", "Only the nearest neighbours are listed, so longer bonds may be left out.", "The remaining notes are on the crystal's structure and ground state.", "With spin–orbit coupling a gap in r²SCAN+rVV10 is usually too narrow, so it needn't be nearer the real one than the gap without."], "caution": "Some of these results are doubtful; see the notes after them.", "structure": {"cell": {"a": 6.277, "c": 12.607}, "sites": [["Zn", "4a", 0, 0, 0], ["Sn", "4b", 0, 0, 0.5], ["Sb", "8d", 0.2234, 0.25, 0.125]], "relaxed_in": "r²SCAN+rVV10", "starting_structure": "a calculated one from the Materials Project"}, "values": {"host_band_gap_eV": 0.57, "stable_charges": [2, 1, 0], "further_charges_may_be_stable": true, "transition_levels": [{"charges": "+2/+1", "above_valence_band_eV": null, "below_conduction_band_eV": null}, {"charges": "+1/0", "above_valence_band_eV": null, "below_conduction_band_eV": null}]}, "ground_state": {"method": "r²SCAN+rVV10", "program": "our DFT code", "energy_above_hull_meV_per_atom": 0, "magnetic_order": "none"}, "notes_on_the_results": {"notes": ["VASP then ran HSE06 on three of the defect's structures and on the perfect cell, with the atoms held. Those are the states that were stable in r²SCAN or might become so, and the hybrid hasn't tested any other charge. The valence-band top is the perfect cell's highest level, moved by HSE06's own step from its k-point to the true top, and the gap of 0.6 eV is HSE06's by our DFT code. Spin–orbit coupling is left out, and may narrow that gap by up to a few tenths of an eV. The step from the perfect cell's highest filled level to the valence-band top is 0.55 eV, by two HSE06 runs in our DFT code on r²SCAN+rVV10's structures: the perfect supercell at its one k-point, and the crystal's own cell on a k-mesh. Having only one k-point shifts that level, usually downwards through the exact exchange, and counting the step from it cancels that error.", "A carrier is widely spread in the hybrid. In so small a cell its exchange with itself and the size correction then make its level too deep, so that isn't settled.", "As the Fermi level rises through the gap, the defect's charge goes from +2 to +1, then 0. (+2/+1) isn't settled, and came out 0.49 eV above the valence-band top and 0.08 eV below the conduction-band bottom. (+1/0) isn't settled: at a charge of 0, a further electron may well be held like the one before it, but this method can't show by how much. It isn't known whether the defect can turn negative.", "Counting from the valence-band top, the study from r²SCAN+rVV10's energies, in the same gap, has (+2/+1) at 0.53 eV; (+1/0) not settled.", "At a charge of +2, it has 4 Sb at 2.84 Å, where Zn had 4 Sb at 2.63 Å. At a charge of +1, with one unpaired electron and 32% of the atoms' spin on one Sn and four Sb, it has 4 Sb at 2.85 Å, where Zn had 4 Sb at 2.63 Å.", "At a charge of +1 a carrier has a wide orbital, which in so small a cell gains up to 0.09 eV too much by exchange with itself, so it may be bound that much less.", "These further numbers aren't settled. By HSE06's own states, at +2, +1 and 0, (+1/0) lies 0.12 eV inside the conduction band. The energy of so spread an electron depends on the cell. At its one k-point, the perfect crystal's lowest empty level lies 0.50 eV above the conduction-band bottom, and the electron gains up to 0.09 eV by exchange with itself.", "The remaining notes are on the crystal's structure and ground state.", "In r²SCAN+rVV10, a gap as narrow as this crystal's is often half the real one, or less."]}, "run_times": {"this_property": ["Our DFT code, r²SCAN single point, 2 runs (8 atoms): 7 s (36 k-points) and 10 s (147 k-points) on 4 vCPUs (AMD EPYC).", "Our DFT code, r²SCAN single point with band energies, 5 runs (8 atoms): from 10 s (75 k-points, bands at 4 k-points) to 23 s (5×5×5 k-mesh, bands at 61 k-points) on 4 vCPUs (AMD EPYC), summing to 68 s.", "Our DFT code, HSE06 single point with band energies, 2 runs (8 atoms, 75 k-points, bands at 3 k-points): 73 s to 1.9 min each on 16 vCPUs (AMD EPYC).", "Our DFT code, r²SCAN DFPT permittivity and Born charges with their ground state (8 atoms, 32 k-points): 4.1 min on 4 vCPUs (AMD EPYC).", "Our DFT code, r²SCAN DFPT Γ-point phonons with their ground state (8 atoms, 32 k-points): 21 min on 4 vCPUs (AMD EPYC).", "pydefect, finite-size charge corrections, 7 runs: 2 s each on 4 vCPUs, summing to 14 s.", "Our DFT code, HSE06 single point of the perfect supercell for the step to the valence-band top (48 atoms, 1 k-point): 29 s on 16 vCPUs (Intel Xeon).", "Our DFT code, HSE06 single point with band edges for the step to the valence-band top (8 atoms, 100 k-points): 35 s on 16 vCPUs (Intel Xeon).", "Its runs, timed or not, include those on the perfect crystal, and the semilocal search for the defect's structures."]}}